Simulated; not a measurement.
{"formula": "Ba3SiO5", "space_group": "I4/mcm", "property": "doping limits", "method": {"name": "r²SCAN supercells of the charged native defects, at one k-point, corrected for their size, and set against HSE06's band edges", "program": "VASP 6.6.1, with our DFT code for the band edges and the permittivity, and pydefect 0.10.1 for the correction", "known_error": "Where two crystals' limits differed by 0.75 eV or more, the one with the lower value had reached the higher measured carrier density in 26 of 26 p-type pairs, mostly against three oxides, and 36 of 47 n-type ones, and in wide gaps the limits can be too hopeful by 0.7 eV or more."}, "notes": ["The limits are from vacancies of Ba, Si and O; the vacancy of a whole SiO₄ ion; interstitial Ba, Si and O; the antisites O on Ba, O on Si, Ba on O and Si on O. Net charges are in brackets, with any spin. With its electrons paired, each is taken at its usual charges, or, if it has none, at growing charges of both signs, up to one that is too great for it, and beyond 4 only as far as its ions' full charges lead. Unpaired electrons are tried where one of those states has a level for them. A listed state needn't be the defect's stable one anywhere in the gap, and at a high charge may include carriers that the host traps beside it. No molecular ion was calculated as an interstitial. The supercell has 72 atoms, and its images lie 10.3 Å apart. There, at one mean-value k-point, away from Γ, VASP relaxed 90 defect structures with PBEsol, and then, with r²SCAN, each defect's best at each charge that it held. A relaxation stops, often at its first step in the second functional, once it is predicted to gain under 4 meV more in the first or 8 meV in the second, and that gain is counted. One that runs out of steps may have up to 50 meV left. The size correction (after Kumagai and Oba) uses a static permittivity of 20 to 28 by axis.", "A limit is the Fermi level at which the first of these native defects costs nothing, and says nothing of whether a dopant dissolves or is shallow.", "The remaining notes are on the crystal's structure and ground state.", "The gap in r²SCAN is typically 20 to 30% too narrow, by our tests."], "caution": "Some of these results are doubtful; see the notes after them.", "values": {"host_band_gap_eV": 5.01, "p_type_limit_above_valence_band_eV": 0.52, "n_type_limit_below_conduction_band_eV": 0.73, "growth_for_these_limits": "the best for each doping", "are_only_lower_bounds": true}, "structure": {"cell": {"a": 7.299, "c": 11.273}, "sites": [["Ba", "4a", 0, 0, 0.25], ["Ba", "8h", 0.1824, 0.6824, 0], ["Si", "4b", 0, 0.5, 0.25], ["O", "4c", 0, 0, 0], ["O", "16l", 0.1272, 0.6272, 0.3373]], "relaxed_in": "r²SCAN", "starting_structure": "a measured one from the Crystallography Open Database"}, "ground_state": {"method": "r²SCAN", "program": "our DFT code", "energy_above_hull_meV_per_atom": 0, "magnetic_order": "none"}, "notes_on_the_results": {"notes": ["Aligned by the mean electrostatic potential, HSE06's valence-band top lies 0.76 eV below r²SCAN's, and its conduction-band bottom 0.37 eV above r²SCAN's, whose gap is 3.89 eV with the supercell's settings. The chemical potentials are bounded by the crystal's competing phases, calculated in our DFT code with r²SCAN at 0 K, and by O₂ at 1000 K and 1 bar, with free energies from CODATA and the NIST-JANAF tables. Any lower form of its own formula is ignored.", "p-type limit: 0.52 eV, counted from the valence-band top into the gap. With the Fermi level there, the O vacancy (2+) costs nothing. This is in the growth that favours p-type doping most, with chemical potentials, counted from the elements at 0 K, of −4.42 eV for Ba, −9.65 eV for Si and −1.10 eV for O, in equilibrium with O₂ gas at 1000 K and 1 bar and solid BaO from the Materials Project.", "In that growth, with the Fermi level at the valence-band top, the formation energies, in the order in which the donors would pin it, are −1.03 eV for the O vacancy (2+), −0.57 eV for the SiO₄ vacancy (4+), −0.51 eV for the SiO₄ vacancy (5+, spin 1/2), 0.75 eV for the SiO₄ vacancy (3+, spin 1/2), 3.88 eV for Ba on O (4+), 5.01 eV for interstitial Si (4+), 1.49 eV for the O vacancy (+, spin 1/2), 6.86 eV for Si on O (4+), 3.58 eV for interstitial Ba (2+), 6.57 eV for Ba on O (3+, spin 1/2), 8.01 eV for interstitial Si (3+, spin 1/2), 9.57 eV for Si on O (3+, spin 1/2), 8.66 eV for Ba on O (2+), 11.84 eV for Si on O (2+), 7.55 eV for interstitial Ba (+, spin 1/2), 12.22 eV for Ba on O (+, spin 1/2) and 15.06 eV for Si on O (+, spin 1/2). Where a defect costs more at a greater charge, by these energies it never takes that charge with the Fermi level in the gap. Around the O vacancy (2+), its 6 nearest Ba (at first 2.67 to 2.82 Å away) move about 0.15 Å outwards.", "n-type limit: 0.73 eV, counted from the conduction-band bottom into the gap. With the Fermi level there, the Ba vacancy (2−) costs nothing. This is in the growth that favours n-type doping most, with chemical potentials, counted from the elements at 0 K, of −0.17 eV for Ba, −1.15 eV for Si and −5.35 eV for O, in equilibrium with solid BaO from the Materials Project and solid Ba₃SiO from the Materials Project.", "In that growth, with the Fermi level at the conduction-band bottom, the formation energies, in the order in which the acceptors would pin it, are −1.45 eV for the Ba vacancy (2−), −1.43 eV for the Si vacancy (4−), 0.43 eV for O on Ba (4−), 1.70 eV for O on Si (6−), 0.81 eV for interstitial O (2−), 2.94 eV for O on Si (5−, spin 1/2), 1.82 eV for the Si vacancy (3−, spin 1/2), 1.36 eV for Si on O (2−), 2.42 eV for O on Ba (3−, spin 1/2), 4.06 eV for O on Si (4−), 7.19 eV for Ba on O (4−), 3.80 eV for O on Ba (2−), 6.89 eV for O on Si (3−, spin 1/2), 7.13 eV for Ba on O (3−, spin 1/2), 2.59 eV for the Ba vacancy (−, spin 1/2), 2.94 eV for Si on O (−, spin 1/2), 6.29 eV for Ba on O (2−), 3.84 eV for interstitial O (−, spin 1/2), 10.44 eV for O on Si (2−), 6.62 eV for Ba on O (−, spin 1/2) and 13.81 eV for O on Si (−, spin 1/2). Where a defect costs more at a greater charge, by these energies it never takes that charge with the Fermi level in the gap. Around the Ba vacancy (2−), its 8 nearest O (at first 2.67 to 2.94 Å away) move about 0.15 Å outwards.", "HSE06 often falls short in a gap this wide. DD-RSH-CAM, a hybrid whose exact exchange follows the crystal's screening in r²SCAN, puts the band edges 6.5 eV apart, by our DFT code and without spin–orbit coupling. In oxides that is often 0.5 eV or more too wide. With its edges in place of HSE06's, the same defects would give a p-type limit of 1.51 eV and an n-type limit of 1.24 eV. In our tests on four oxides and nitrides, published n-type limits lay within about 0.2 eV of DD-RSH-CAM's, and three p-type ones between the two hybrids'.", "O on Ba (2+), O on Si (2+), O on Si (+), Si on O (6+) and Si on O (5+) are left out, since each doesn't hold that charge here, and takes electrons from the valence band or from distant atoms. Si on O (4−) and Si on O (3−) are left out, since each doesn't hold that charge here, and gives electrons to the conduction band or to distant atoms. O on Ba (+) is left out, since it gave no energy, so a limit may in truth lie deeper in the gap. Whether a defect holds a charge was tested only in PBEsol or r²SCAN, so a state that is left out might be held with the Fermi level between r²SCAN's band edge and HSE06's. The p-type limit lies beyond r²SCAN's own band edge, so such a state could pin the Fermi level sooner. One of the runs for O on Ba (2+) gave no usable energy, so a cheaper form may have been missed. A hole or an electron in a wide orbital that is made of a band's own states is taken to move with that band's edge from r²SCAN to HSE06. The formation energies above include that change, which is 0.74 eV for Ba on O (4−) and 0.74 eV for Ba on O (3−, spin 1/2)."]}, "run_times": {"this_property": ["Our DFT code, r²SCAN single point (18 atoms, 32 k-points): 8 s on 4 vCPUs (AMD EPYC).", "Our DFT code, HSE06 single point with band energies (18 atoms, 16 k-points, bands at 1 k-point): 31 s on 16 vCPUs (AMD EPYC).", "Our DFT code, r²SCAN single point with band energies (18 atoms, 75 k-points, bands at 4 k-points): 6 s on 4 vCPUs (AMD EPYC).", "Our DFT code, r²SCAN DFPT Γ-point phonons, permittivity and Born charges with their ground state (18 atoms, 32 k-points, 32-point k-mesh for the density and further k-points of its own for the field's response): 26 s on 16 vCPUs (AMD EPYC).", "pydefect, finite-size charge corrections, 126 runs: 2 to 4 s each on 4 vCPUs, summing to 4.6 min.", "Our DFT code, r²SCAN DFPT permittivity and Born charges with their ground state (18 atoms, 32 k-points, 32-point k-mesh for the density and further k-points of its own for the field's response): 11 s on 16 vCPUs (AMD EPYC).", "Our DFT code, RPA@r²SCAN dielectric matrix at one q-point with its ground state (18 atoms, 4 k-points, 1,253 empty bands, 150 eV screening cutoff): 41 s on 16 vCPUs (AMD EPYC).", "Our DFT code, DD-RSH-CAM single point (18 atoms, 16 k-points): 22 s on 16 vCPUs (AMD EPYC).", "Our DFT code, DD-RSH-CAM's screened stand-in single point with band energies (18 atoms, 16 k-points, bands at 1 k-point): 37 s on 16 vCPUs (AMD EPYC).", "Its runs, timed or not, include those on the perfect crystal, and any on an element, but not those behind its hull of competing phases."]}}